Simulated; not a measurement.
{"formula": "Ba3Te4O11", "space_group": "P-1", "property": "phonon spectrum", "method": {"name": "harmonic phonons by finite displacements in r²SCAN", "program": "The DFT code for the forces and phonopy 4.13 for the interpolation, with our own scripts for the force constants and sums", "known_error": "In our tests of r²SCAN on insulators without moments, the highest optical frequency at Γ, without any longitudinal shift, was typically 1.3% from the measured one (91 crystals) and the entropy at 298 K 1.2% (62), with nine in ten within about 6 and 4%, but one soft polar mode was 30% too low."}, "notes": ["The force constants are from frozen waves at 8 distinct wavevectors, on a superlattice that is at least 15 Å across.", "The LO–TO splitting is from Born charges and ε∞ found by perturbation theory with r²SCAN.", "The optical frequencies at Γ are without the shift of the longitudinal modes.", "The sums over the modes are given whether or not the crystal survives to each temperature, and leave out anharmonicity and thermal expansion.", "An instability between the calculated wavevectors could be missed, as could a weak one to a uniform strain.", "The Debye temperature is that of a Debye spectrum with the same mean frequency, and can lie far from the usual one, which rests on the sound waves.", "The dispersion's lines are in the reciprocal axes of the conventional cell, and run from Γ up to the wave that doubles the primitive cell. A point with * is interpolated, which is least sure for the lowest branches, and can make a real mode imaginary. At ζ = 0 the longitudinal modes have their shift for that direction. Only the lowest and the highest modes are listed, and … stands for the rest.", "Wavevectors q are in the reciprocal axes of the conventional cell.", "The values leave out spin–orbit coupling.", "The remaining notes are on the crystal's structure and ground state.", "The gap in r²SCAN is typically 20 to 30% too narrow, by our tests."], "structure": {"cell": {"a": 7.948, "b": 9.518, "c": 10.079, "alpha": 97.93, "beta": 110.9, "gamma": 103.06}, "sites": [["Ba", "2i", 0.1416, 0.4089, 0.1767], ["Ba", "2i", 0.2839, 0.5432, 0.6269], ["Ba", "2i", 0.3097, 0.015, 0.1131], ["Te", "2i", 0.0497, 0.7596, 0.2829], ["Te", "2i", 0.0776, 0.8773, 0.7029], ["Te", "2i", 0.4391, 0.1935, 0.5387], ["Te", "2i", 0.4716, 0.3078, 0.943], ["O", "2i", 0.0039, 0.0573, 0.1535], ["O", "2i", 0.0581, 0.6771, 0.1082], ["O", "2i", 0.0657, 0.602, 0.3721], ["O", "2i", 0.1474, 0.2787, 0.4129], ["O", "2i", 0.2097, 0.7601, 0.8051], ["O", "2i", 0.264, 0.3518, 0.8104], ["O", "2i", 0.334, 0.8658, 0.3606], ["O", "2i", 0.4, 0.3156, 0.1], ["O", "2i", 0.405, 0.1023, 0.8787], ["O", "2i", 0.4612, 0.6075, 0.3608], ["O", "2i", 0.4817, 0.2069, 0.372]], "relaxed_in": "r²SCAN", "starting_structure": "a measured one from the Crystallography Open Database"}, "values": {"has_imaginary_modes": false, "highest_frequency_cm-1": 790, "optical_frequencies_at_gamma_cm-1": [32, 37, 49, 50, 59, 60, 62, 64, 67, 72, 75, 78, 80, 81, 82, 83, 86, 88, 90, 93, 95, 100, 101, 103, 105, 108, 108, 112, 113, 118, 120, 122, 123, 124, 126, 130, 131, 132, 138, 143, 148, 153, 158, 161, 162, 166, 166, 174, 179, 182, 185, 191, 195, 197, 203, 234, 238, 258, 262, 279, 283, 295, 302, 302, 307, 309, 318, 325, 325, 328, 330, 338, 339, 345, 348, 359, 361, 370, 374, 384, 391, 414, 420, 543, 548, 646, 647, 653, 663, 681, 690, 695, 706, 706, 718, 724, 727, 738, 740, 753, 754, 758, 766, 777, 782], "highest_longitudinal_frequency_at_gamma_cm-1": 790, "frequencies_at_zone_boundary_cm-1": {"q = (0, 0, 1/2)": [21, 25, 31, 34, 40, 44, 54, 55, 57, 59, 65, 69, 69, 70, 71, 79, 83, 85, 88, 88, 89, 91, 91, 96, 97, 97, 103, 105, 108, 109, 114, 116, 118, 120, 121, 122, 124, 127, 131, 136, 137, 142, 142, 146, 158, 160, 162, 163, 164, 170, 173, 175, 184, 189, 194, 198, 206, 210, 237, 239, 256, 258, 285, 285, 295, 302, 303, 308, 309, 317, 325, 327, 330, 334, 336, 340, 352, 355, 360, 364, 365, 371, 387, 396, 417, 420, 547, 563, 646, 648, 662, 663, 679, 692, 700, 705, 713, 719, 734, 737, 741, 750, 756, 756, 763, 767, 781, 784], "q = (0, 1/2, 0)": [26, 31, 35, 39, 40, 44, 51, 56, 60, 61, 64, 65, 72, 76, 77, 79, 80, 83, 84, 85, 87, 91, 93, 94, 95, 99, 104, 105, 107, 114, 116, 116, 119, 121, 122, 123, 124, 127, 128, 131, 133, 140, 146, 148, 154, 158, 162, 163, 165, 166, 174, 179, 181, 187, 191, 194, 202, 212, 238, 239, 259, 262, 279, 282, 299, 303, 304, 306, 307, 318, 324, 327, 332, 336, 340, 341, 347, 352, 353, 366, 372, 376, 385, 393, 415, 425, 542, 549, 645, 653, 658, 666, 683, 693, 704, 708, 712, 720, 722, 728, 739, 742, 754, 755, 767, 768, 780, 784], "q = (0, 1/2, 1/2)": [27, 30, 38, 44, 46, 49, 51, 54, 57, 58, 61, 65, 66, 74, 75, 77, 79, 82, 85, 86, 89, 91, 92, 97, 100, 100, 104, 104, 108, 113, 114, 115, 118, 119, 122, 123, 125, 128, 132, 133, 136, 142, 143, 146, 153, 154, 163, 165, 165, 170, 174, 176, 182, 187, 194, 197, 197, 216, 235, 243, 258, 260, 278, 284, 297, 298, 303, 307, 308, 317, 324, 327, 331, 333, 340, 341, 349, 349, 361, 362, 370, 382, 392, 393, 410, 424, 544, 565, 647, 651, 653, 663, 681, 694, 698, 707, 710, 717, 731, 739, 741, 744, 751, 757, 759, 767, 784, 784], "q = (1/2, 0, 1/2)": [30, 34, 41, 45, 49, 49, 56, 59, 60, 62, 63, 68, 68, 71, 72, 79, 80, 82, 85, 86, 89, 92, 93, 94, 97, 99, 105, 106, 110, 113, 113, 114, 117, 118, 123, 124, 126, 127, 128, 133, 135, 136, 137, 143, 152, 154, 157, 158, 162, 166, 172, 179, 181, 190, 196, 197, 206, 207, 243, 248, 259, 265, 289, 289, 297, 298, 301, 305, 314, 318, 328, 330, 331, 332, 339, 346, 348, 348, 359, 367, 370, 381, 387, 394, 412, 421, 544, 556, 638, 650, 663, 663, 682, 691, 704, 708, 713, 720, 721, 729, 738, 746, 757, 758, 761, 764, 779, 784], "q = (1/2, 1/2, 0)": [33, 34, 40, 43, 46, 48, 53, 55, 58, 60, 62, 67, 70, 71, 74, 77, 80, 80, 84, 87, 90, 93, 96, 98, 100, 100, 103, 107, 110, 111, 112, 114, 117, 119, 121, 123, 124, 129, 129, 132, 134, 138, 138, 141, 152, 156, 161, 162, 166, 168, 170, 173, 188, 190, 192, 193, 200, 211, 242, 246, 260, 263, 286, 289, 298, 303, 304, 307, 308, 319, 325, 328, 335, 336, 337, 341, 347, 359, 360, 363, 368, 376, 388, 394, 415, 423, 544, 563, 649, 649, 659, 661, 688, 692, 701, 708, 715, 715, 720, 731, 740, 743, 756, 758, 763, 766, 779, 779], "q = (1/2, 0, 0)": [35, 38, 42, 43, 46, 48, 50, 52, 57, 62, 65, 68, 70, 74, 74, 76, 78, 78, 83, 85, 88, 92, 93, 96, 97, 98, 104, 106, 110, 111, 113, 114, 118, 118, 120, 124, 125, 128, 131, 133, 134, 139, 142, 145, 153, 158, 159, 163, 166, 168, 169, 173, 185, 190, 192, 195, 204, 208, 237, 245, 260, 263, 289, 291, 298, 300, 301, 304, 309, 320, 328, 329, 331, 333, 335, 342, 354, 356, 357, 364, 370, 385, 385, 392, 419, 421, 548, 559, 645, 654, 660, 669, 691, 695, 698, 703, 708, 711, 724, 732, 737, 744, 756, 760, 762, 764, 778, 782], "q = (1/2, 1/2, 1/2)": [35, 37, 40, 44, 47, 53, 55, 60, 61, 63, 63, 67, 69, 72, 76, 77, 79, 80, 83, 86, 86, 93, 93, 97, 100, 101, 102, 106, 110, 111, 113, 116, 117, 120, 124, 124, 124, 127, 128, 129, 135, 138, 138, 139, 153, 153, 155, 161, 164, 166, 172, 173, 185, 187, 193, 198, 200, 212, 242, 249, 262, 267, 286, 292, 297, 298, 300, 302, 311, 320, 324, 327, 328, 339, 340, 344, 347, 351, 358, 359, 376, 378, 384, 393, 417, 423, 544, 553, 643, 648, 660, 663, 693, 694, 698, 701, 708, 720, 724, 736, 739, 750, 755, 757, 759, 770, 779, 779]}, "dispersion_cm-1": {"(ζ, 0, 0)": {"ζ = 0": [0, 0, 0, 33, 37, 49, 52, 59, 62, 62, 67, 72, 73, 76, 78, 80, 82, "…", 758, 760, 766, 777, 782], "ζ = 1/4*": [20, 22, 31, 38, 41, 48, 54, 55, 61, 63, 66, 70, 72, 73, 76, "…", 758, 761, 765, 778, 781], "ζ = 1/2": [35, 38, 42, 43, 46, 48, 50, 52, 57, 62, 65, 68, 70, 74, 74, "…", 760, 762, 764, 778, 782]}, "(0, ζ, 0)": {"ζ = 0": [0, 0, 0, 32, 37, 49, 50, 59, 60, 62, 67, 67, 72, 75, 78, 80, 81, "…", 757, 766, 769, 782, 782], "ζ = 1/4*": [17, 18, 27, 35, 39, 49, 51, 57, 60, 61, 64, 66, 71, 74, 77, "…", 756, 766, 769, 780, 783], "ζ = 1/2": [26, 31, 35, 39, 40, 44, 51, 56, 60, 61, 64, 65, 72, 76, 77, "…", 755, 767, 768, 780, 784]}, "(0, 0, ζ)": {"ζ = 0": [0, 0, 0, 32, 37, 49, 51, 59, 62, 62, 67, 68, 72, 76, 78, 80, 81, 83, "…", 755, 766, 766, 782, 785], "ζ = 1/4*": [13, 18, 28, 35, 37, 44, 51, 53, 59, 62, 68, 68, 69, 73, 75, "…", 755, 764, 767, 781, 784], "ζ = 1/2": [21, 25, 31, 34, 40, 44, 54, 55, 57, 59, 65, 69, 69, 70, 71, 79, "…", 756, 763, 767, 781, 784]}}, "density_of_states": {"bin_width_cm-1": 40, "percent_of_modes": [3, 12, 16, 12, 9, 2, 3, 7, 9, 5, 2, 0, 0, 1, 0, 0, 4, 5, 6, 3]}, "mean_frequency_cm-1": 289, "mean_frequency_by_element_cm-1": {"Ba": 99, "Te": 176, "O": 381}, "debye_temperature_of_the_mean_frequency_K": 553, "widest_gap_cm-1": 117, "branch_groups": [{"branches": 58, "range_cm-1": [0, 216], "kinetic_energy_percent": {"O": 36, "Te": 33, "Ba": 31}}, {"branches": 2, "range_cm-1": [233, 249], "kinetic_energy_percent": {"O": 90}}, {"branches": 2, "range_cm-1": [256, 267], "kinetic_energy_percent": {"O": 88, "Te": 11}}, {"branches": 22, "range_cm-1": [278, 403], "kinetic_energy_percent": {"O": 91}}, {"branches": 2, "range_cm-1": [410, 425], "kinetic_energy_percent": {"O": 94}}, {"branches": 2, "range_cm-1": [542, 596], "kinetic_energy_percent": {"O": 95}}, {"branches": 4, "range_cm-1": [638, 672], "kinetic_energy_percent": {"O": 89, "Te": 11}}, {"branches": 16, "range_cm-1": [679, 790], "kinetic_energy_percent": {"O": 90, "Te": 10}}], "zero_point_energy_meV_per_atom": 53.7, "vibrational_free_energy_meV_per_atom": {"50 K": 53, "100 K": 49, "200 K": 33, "298 K": 8, "600 K": -107, "1000 K": -317}, "vibrational_entropy_J_per_K_mol_atoms": {"50 K": 4.0, "100 K": 10.4, "200 K": 20.7, "298 K": 28.3, "600 K": 43.8, "1000 K": 56.1}, "isochoric_heat_capacity_J_per_K_mol_atoms": {"50 K": 6.6, "100 K": 12.1, "200 K": 17.6, "298 K": 20.4, "600 K": 23.5, "1000 K": 24.4}, "isochoric_specific_heat_at_298_K_J_per_g_K": 0.334, "mean_on_site_force_constant_N_per_m": {"Ba": 96, "Te": 491, "O": 188}, "rms_displacement_along_one_axis_at_298_K_Å": {"Ba": 0.115, "Te": 0.112, "O": 0.145}, "rms_displacement_along_one_axis_at_0_K_Å": {"Ba": 0.04, "Te": 0.038, "O": 0.069}, "rms_displacement_by_axis_at_298_K_Å": {"Ba": {"a": 0.115, "b": 0.113, "c": 0.112}, "Te": {"a": 0.116, "b": 0.106, "c": 0.106}, "O": {"a": 0.145, "b": 0.144, "c": 0.148}}}, "ground_state": {"method": "r²SCAN", "program": "dft", "energy_above_hull_meV_per_atom": 0, "magnetic_order": "none"}, "notes_on_the_results": {"notes": ["The zone's boundary is listed only where a wave doubles the cell. The softest mode there has 43% of its kinetic energy on Ba, 38% on Te and 20% on O. O moves furthest."]}, "run_times": {"this_property": ["r²SCAN single point, 487 runs: from 12 s (36 atoms, 32 k-points) to 2.3 min (72 atoms, 16 k-points) on 16 vCPUs, summing to 5.8 h.", "r²SCAN DFPT permittivity and Born charges with their ground state (36 atoms, 18 k-points, further k-points of its own for the field's response): 83 s on 16 vCPUs (Intel Xeon Platinum 8175M).", "phonopy, phonon spectrum and thermal properties from given force constants (36 atoms): 16 s on 4 vCPUs (AMD EPYC).", "phonopy, phonon density of states from given force constants (36 atoms): 6 s on 4 vCPUs (AMD EPYC).", "phonopy, phonon dispersion from given force constants (36 atoms): 2 s on 4 vCPUs (AMD EPYC).", "Together these used 93 vCPU-hours."]}}